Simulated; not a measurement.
{"formula": "K2Fe(HPO4)(H2PO4)F2", "space_group": "P2_1", "property": "magnetic ordering temperature, exchange couplings and magnons", "method": {"name": "r²SCAN+U (U = 2.5 eV on Fe) fit to collinear orders' energies, with a classical Monte Carlo", "program": "The DFT code and UppASD 6.0.2", "known_error": "On oxides and fluorides with a U it was mostly too low, and came within a quarter of the measured ordering temperature for 7 of 9 in our first test but only 1 of 11 in a second, where it gave 0.1 to 2 times the measured one, and it was far too high for a ferromagnetic iodide."}, "notes": ["These values belong to the calculated collinear order, which may well not be the real one, and another order would have others.", "The couplings are from the energies of collinear orders, with the relaxed crystal held. 15 runs were made, in cells of up to 72 atoms. The k-meshes have 12 to 30 points.", "The model leaves out anisotropy, which can hold a collinear order against a small gain.", "The Curie–Weiss temperature is much rougher than an ordering temperature, and can have the wrong sign where couplings compete.", "A coupling's neighbours are the number of such pairs that an atom of its first site has, on average.", "With the same couplings, quantum spins S would have mean-field and Curie–Weiss temperatures (S + 1)/S times as large as these classical ones.", "With a U the couplings and magnons may still be too strong. Classical spins order too low, which can hide that in the temperature.", "The remaining notes are on the crystal's structure and ground state.", "In our tests on oxides, the gap in r²SCAN with a U missed measured ones by 0.5 eV on average, and was about as often too wide as too narrow.", "r²SCAN+U can choose the wrong magnetic order, or give one to a crystal that really has none."], "caution": "Some of these results are doubtful; see the notes after them.", "structure": {"cell": {"a": 4.796, "b": 8.317, "c": 10.842, "beta": 92.8}, "sites": [["K", "2a", 0.0038, 0, 0.0834], ["K", "2a", 0.0088, 0.2958, 0.5806], ["Fe", "2a", -0.0019, 0.8949, 0.7498], ["H", "2a", 0.4553, 0.7424, 0.9765], ["H", "2a", 0.4573, 0.553, 0.4776], ["H", "2a", 0.4858, 0.8844, 0.2472], ["P", "2a", 0.4879, 0.637, 0.1631], ["P", "2a", 0.4821, 0.6536, 0.6658], ["O", "2a", 0.2584, 0.2045, 0.2578], ["O", "2a", 0.2537, 0.0902, 0.7599], ["O", "2a", 0.2684, 0.5086, 0.1401], ["O", "2a", 0.2669, 0.786, 0.6424], ["O", "2a", 0.3448, 0.7854, 0.2213], ["O", "2a", 0.346, 0.5054, 0.7214], ["O", "2a", 0.4021, 0.1036, 0.4647], ["O", "2a", 0.401, 0.1937, 0.9658], ["F", "2a", 0.1816, 0.4892, 0.3982], ["F", "2a", 0.1806, 0.8067, 0.9007]], "relaxed_in": "r²SCAN+U (U = 2.5 eV on Fe)", "starting_structure": "a calculated one from the Materials Project"}, "values": {"curie_temperature_K": null, "mean_field_temperature_K": null, "curie_weiss_temperature_K": -1.7, "model_keeps_the_order": false, "magnon_bandwidth_meV": null, "mean_spins_with_what_they_induce_μB": {"Fe": 5.0}, "chief_couplings": [{"pair": "Fe–Fe", "distance_Å": 4.8, "neighbours": 2, "J_meV": -0.21}, {"pair": "Fe–Fe", "distance_Å": 6.83, "neighbours": 4, "J_meV": 0.01}, {"pair": "Fe–Fe", "distance_Å": 8.18, "neighbours": 2, "J_meV": -0.02}, {"pair": "Fe–Fe", "distance_Å": 8.21, "neighbours": 2, "J_meV": -0.02}]}, "ground_state": {"method": "r²SCAN+U", "program": "dft", "energy_above_hull_meV_per_atom": 0, "magnetic_order": "ferromagnetic", "kind_of_order_is_decided_in_this_method": false}, "notes_on_the_results": {"notes": ["They are fitted to E = −Σ J e·e over pairs of unit vectors, so a positive J favours parallel spins. There are 6 couplings, out to 8.3 Å, which take in those of longer bonds. Of the couplings, 1 is too small to tell from none, and taken as none. The fit misses the energies by 0.01 meV per spin, where those energies span 0.51 meV per spin. One of the orders lies 0.50 meV per spin below the calculated order.", "All of one atom's couplings add up to: Fe −0.45 meV.", "Cooled in UppASD, the model ends in another collinear order, 0.50 meV per spin below this order. In that state the Fe–Fe pairs at 4.80 Å that are parallel in this order have a mean cosine of −1.00, and the Fe–Fe pairs at 8.18 Å that are parallel in this order have a mean cosine of −1.00.", "In a classical Monte Carlo (UppASD) the cooled state orders at 1.2 K, against 2.1 K in mean field. Since that state isn't the collinear order that was calculated, neither of its temperatures is given as a value.", "The remaining notes are on the crystal's structure and ground state.", "The magnetic order is undecided, since the lowest states are too close to rank with confidence.", "The gap depends on the order: in r²SCAN+U and on the same k-points, another state, with opposed spins and no net moment, has a gap that is 0.10 eV wider."]}, "run_times": {"this_property": ["r²SCAN+U single point, 15 runs (spin-polarised): from 17 s (36 atoms, 30 k-points) to 56 s (72 atoms, 12 k-points) on 16 vCPUs (Intel Xeon), summing to 9.9 min.", "UppASD, classical Heisenberg Monte Carlo temperature scan with the model's ground state (2 spins and 10 couplings per cell, supercells of some thousands of spins): 37 s on 16 vCPUs (AMD EPYC).", "Together these used 2.8 vCPU-hours."]}}